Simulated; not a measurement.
{"formula": "BaSc2O(BO3)2", "space_group": "R32", "property": "band gap under pressure", "method": {"name": "r²SCAN, from cells of slightly less and more volume with the shape and atoms relaxed, at 0 K", "program": "dft", "known_error": "In our tests of r²SCAN on nine mostly stiff crystals without moments, the gap's dE/d ln V was on average 1.0 eV from the measured one and its dE/dP 7 meV per GPa, though a soft crystal's error per GPa can be many times that."}, "notes": ["The remaining notes are on the crystal's structure and ground state.", "The gap in r²SCAN is typically 20 to 30% too narrow, by our tests."], "values": {"gap_slope_with_pressure_meV_per_GPa": 32.1, "gap_slope_with_log_volume_eV": -2.44, "least_direct_gap_slope_with_log_volume_eV": -2.44, "hydrostatic_bulk_modulus_GPa": 76.0}, "structure": {"cell": {"a": 5.264, "c": 26.595}, "sites": [["Ba", "3a", 0, 0, 0], ["Sc", "6c", 0, 0, 0.4289], ["B", "6c", 0, 0, 0.27], ["O", "3b", 0, 0, 0.5], ["O", "18f", 0.0475, 0.441, 0.9379]], "relaxed_in": "r²SCAN", "starting_structure": "a calculated one from the Open Quantum Materials Database"}, "ground_state": {"method": "r²SCAN", "program": "dft", "energy_above_hull_meV_per_atom": 137, "band_gap_eV": 4.64, "magnetic_order": "none"}, "notes_on_the_results": {"notes": ["With 2% less and more volume (steps of 0.02 in ln V), and the shape and atoms relaxed, the pressure changes by +1.60 and −1.44 GPa, which is a bulk modulus of 76.0 GPa. Each 1% of volume changes a by 0.31% and c by 0.39%.", "The r²SCAN gap changes by +47 meV when squeezed and by −50 meV when stretched, so dE/d ln V is −2.44 eV and dE/dP is 32.1 meV per GPa.", "The gap stays direct, so the least direct gap has nearly the same slope."]}, "run_times": {"this_property": ["r²SCAN relaxation in a fixed cell, 5 runs (12 atoms, 196 k-points): from 8 s (2 steps) to 22 s (6 steps) on 16 vCPUs (Intel Xeon), summing to 69 s.", "r²SCAN single point with band energies, 3 runs (12 atoms, 49 k-points, bands at 26 k-points): 6 to 8 s each on 4 vCPUs (AMD EPYC), summing to 20 s.", "Together these used 20 vCPU-minutes."]}}